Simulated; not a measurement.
{"formula": "Ba5V5O14", "space_group": "C2/m", "property": "core-level shift in X-ray photoemission", "of": {"line": "V 2p", "reference": "vanadium, in space group 229"}, "method": {"name": "r²SCAN without a U or spin–orbit coupling, with a core electron taken out of one atom in a supercell of 72 atoms, and the valence electrons relaxed (ΔSCF). Our own script subtracts the reference crystal's result", "program": "VASP 6.6.1, with our DFT code and pydefect 0.10.1 for a charged supercell's images", "known_error": "Our only tests on magnets were ten lines of Fe, Co, Ni, NiO, Co₃Sn₂S₂, CuBi₂O₄ and VN (to which r²SCAN gives moments), of which divalent Cu's lay 1.5 eV below the measured one, and the others from 0.7 below to 0.4 above, while in ionic oxides without moments most lines were about 1 eV too high."}, "notes": ["The hole leaves the supercell charged. The screening part includes a correction of +0.20 eV for its periodic images, with the electrons' permittivity of 8.6 to 11.0 that our DFT code gives in PBEsol+U.", "Counted from the valence band's top, as the known error's measurements of such crystals are too, a shift tells as much of that top as of the atom's charge. Counted from the Fermi level, as most spectra are, the line would lie higher by up to that top's real distance from the conduction band. The top is r²SCAN's, whose error differs between kinds of state, so a small shift between two crystals with unlike tops may be the functional's.", "A positive shift is a higher binding energy than the reference's. The initial-state part is from the level's depth in the ground state, and the screening part is positive where the hole is screened less well than in the reference. Satellites, vibrations and surfaces are left out.", "The level's depth is from the crystal's own cell, and the screening part from two runs of the supercell with the same settings, with the hole and without. There the hole's atom is a species of its own, and the others may have softer PAW files.", "The reference was calculated at its measured structure.", "The remaining notes are on the crystal's structure and ground state.", "In our tests on oxides, the gap in r²SCAN with a U missed measured ones by 0.5 eV on average, and was about as often too wide as too narrow.", "r²SCAN+U can choose the wrong magnetic order, or give one to a crystal that really has none.", "With a U, an order of the d orbitals can distort a crystal far more than it really does."], "caution": "Some of these results are doubtful; see the notes after them.", "values": {"binding_energy_shift_eV": null, "counted_from": "the valence band's top", "reference_counted_from": "the Fermi level"}, "structure": {"cell": {"a": 10.06, "b": 5.773, "c": 12.056, "beta": 90.17}, "sites": [["Ba", "2a", 0, 0, 0], ["Ba", "4i", 0.3331, 0, 0.5701], ["Ba", "4i", 0.3337, 0, 0.2395], ["V", "2c", 0, 0, 0.5], ["V", "4i", 0.0019, 0, 0.2873], ["V", "4i", 0.3324, 0, 0.8689], ["O", "4i", 0.1545, 0, 0.3963], ["O", "4i", 0.1696, 0, 0.816], ["O", "4i", 0.3332, 0, 0.0091], ["O", "8j", 0.0761, 0.2268, 0.6016], ["O", "8j", 0.0861, 0.2554, 0.1839]], "relaxed_in": "r²SCAN+U (U = 1 eV on V)", "starting_structure": "a calculated one from the Materials Project"}, "ground_state": {"method": "r²SCAN+U", "program": "our DFT code", "energy_above_hull_meV_per_atom": 3, "magnetic_order": "ferromagnetic", "kind_of_order_is_decided_in_this_method": false}, "notes_on_the_results": {"notes": ["Without any hole, VASP's electrons ended with other moments, and so not in the crystal's own state. These numbers are that other state's, and aren't counted as this crystal's values.", "These are the figures that aren't counted. V1: 512.93 eV, which is 0.83 higher than in vanadium: +2.18 from the level's depth in the ground state, and −1.35 from the screening of the hole. V2: 512.71 eV, which is 0.61 higher than in vanadium: −0.21 from the level's depth in the ground state, and +0.83 from the screening of the hole. V3: 514.42 eV, which is 2.32 higher than in vanadium: +2.84 from the level's depth in the ground state, and −0.52 from the screening of the hole. Their mean over the atoms is 513.44 eV, which is 1.34 higher than in vanadium: +1.49 from the level's depth in the ground state, and −0.15 from the screening of the hole.", "The spins were started in the crystal's ferromagnetic order, but without its U. The reference, vanadium, is calculated with no moments allowed, so any shift includes what the moments themselves do. The calculated moment on V, if it is real, would split the line into a multiplet. That is left out, since the level is averaged over both spins, so a spectrum's tallest peak may lie elsewhere. The hole changes its atom's valence moment from 0.5 to 2.3 μB at V1, from 1.8 to 2.5 μB at V2 and from 0.3 to 1.4 μB at V3. A real line then has satellites, and this is the energy of its best screened part.", "In r²SCAN, whose gaps are usually too narrow, the hole at V3 pulls an empty level down to the valence band, and 0.2 electrons fall into it. That makes the energy less sure than usual. If a real hole does so too, its line has satellites, and this is the energy of its best screened part.", "The remaining notes are on the crystal's structure and ground state.", "The crystal's structure is within 0.1 Å of space group P-3m1.", "The crystal's relaxation began in space group P-3m1 with 24 atoms in the primitive cell, and didn't keep that symmetry.", "The lowest calculated mixture of competing phases rests on the fitted energy of V, with which that metal's compounds are usually off by 0.1 eV for each of its atoms, and seldom by over 0.3. Alloys and other metal-rich compounds of V are left out in r²SCAN+U, and one of them might lower the mixture.", "The magnetic order is undecided, since the lowest states are too close to rank with confidence."]}, "run_times": {"this_property": ["Our DFT code, PBEsol+U DFPT permittivity and Born charges with their ground state (24 atoms, 96 k-points, 256-point k-mesh for the field's response in a reduced basis, spin-polarised): 13 min on 32 vCPUs (AMD EPYC).", "pydefect, image-charge correction: 2 s on 4 vCPUs (Intel Xeon).", "Its runs, timed or not, include those on its reference."]}}